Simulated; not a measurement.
{"formula": "NaCuSnCl6", "space_group": "P-31c", "property": "Mössbauer parameters", "of": {"nucleus": "119Sn"}, "method": {"name": "r²SCAN+rVV10", "program": "dft", "known_error": "In our tests its isomer shifts missed 27 measured ones by 0.12 mm/s on average, and its splittings were typically a quarter off, and too large for tin(II)."}, "notes": ["The parameters are for atoms at rest. Velocities are for the γ ray of 23.87 keV. The splitting has the sign of eQVzz, for the excited level's tabulated quadrupole moment Q of −132 mb (Stone, IAEA, INDC(NDS)-0833, 2021).", "The isomer shift is against CaSnO₃ or SnO₂, from the density at the nucleus by a straight line that is fitted to the measured shifts of 27 sites. How well it ranks similar crystals hasn't been tested.", "Spin–orbit coupling is left out, which can move the gradients at and beside Sn. In our tests it moved some heavy elements' by next to nothing, and Bi's in Bi₂Se₃ by over half.", "The remaining notes are on the crystal's structure and ground state.", "r²SCAN binds monovalent Cu in halides too weakly against divalent Cu and the metal, by 0.3 to 0.5 eV for each Cu atom in our tests against measurement. So it makes the real CuCl, CuBr and CuI unstable, and halides with less Cu too stable.", "r²SCAN+rVV10 puts Cu's and Ag's filled d levels too high, so such a compound's gap is typically 1 to 2 eV too narrow, and can close."], "structure": {"cell": {"a": 6.379, "c": 11.965}, "sites": [["Na", "2b", 0, 0, 0], ["Cu", "2c", "1/3", "2/3", 0.25], ["Sn", "2d", "2/3", "1/3", 0.25], ["Cl", "12i", 0.0052, 0.3604, 0.6333]], "relaxed_in": "r²SCAN+rVV10", "starting_structure": "a calculated one from the Alexandria database"}, "values": {"sites": {"Sn": {"isomer_shift_mm_per_s": 0.9, "quadrupole_splitting_mm_per_s": -0.05, "Vzz_1e21_V_per_m2": 0.6, "asymmetry": 0, "Vzz_axis": "along c"}}}, "ground_state": {"method": "r²SCAN+rVV10", "program": "dft", "energy_above_hull_meV_per_atom": 25, "magnetic_order": "none"}, "notes_on_the_results": {"notes": ["By Löwdin's projections, Sn's valence shell holds 1.10 s and 1.74 p electrons, of which the p orbital along the axis of Vzz holds 0.58 electrons, and the two across it 0.58 each on average. These counts move charge from anions to cations, so they compare only between sites with like neighbours, and to about 0.03 electron. In our tests an imbalance of under 0.2 electron followed the gradient poorly. In a few test crystals an s electron was worth about +3.6 mm/s of shift, and a p electron −0.4."]}, "run_times": {"this_property": ["r²SCAN+rVV10 single point with electric field gradients (18 atoms, 144 k-points): 10 s on 16 vCPUs (Intel Xeon).", "r²SCAN+rVV10 single point (18 atoms, 144 k-points): 19 s on 16 vCPUs (Intel Xeon).", "Together these used 7.7 vCPU-minutes."]}}